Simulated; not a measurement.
{"property": "formation energy and charge levels of a defect in a 2D semiconductor or insulator", "host": "monolayer MoS₂ (2H)", "formula": "MoS2", "defect": "an adatom of Nb", "symbol": "Nb_ad", "series": ["Adatoms on monolayer MoS₂, with what is put in changing", "Monolayers with Nb as an adatom, with the host changing"], "method": "Plane-wave PAW DFT in our DFT code, on a free-standing monolayer that repeats only in its plane, with no symmetry and no vibrations. r²SCAN+rVV10 made 122 rough relaxations in a cell of 48 sites at one k-point, from different sites, remade bonds, random moves and net spins, and from the lowest neutral shapes among 120 relaxations in the learned potential PET-MAD and in another. r²SCAN+rVV10 relaxed the lowest few at each charge in the main cell of 108 sites at Γ, and HSE06, which has no dispersion here, relaxed the lowest few of those, and each charge's shape at the next. r²SCAN+rVV10 also tried HSE06's lowest. rev-vdW-DF2 relaxed only r²SCAN+rVV10's lowest, or failing that HSE06's. Each of these three functionals has its own lattice, which is held. Forces were brought under 0.025 eV/Å. The charges from −2 to +2 were tried. The screened hybrid is a single point on HSE06's structure. It is r²SCAN with a share of exact exchange that follows the sheet's calculated screening, from 6% at short range to 100% at long range. Spin–orbit coupling is only in the values that name it, which are single points with any moment along the normal. Each listed charge's lowest state in the main cell was tested by our DFT code's search for lower electronic states. A charged cell is corrected to a lone defect by our own form of the dielectric-slab correction (after Komsa and others, Phys. Rev. X 4, 031044), with r²SCAN+rVV10's static polarisabilities and the far atoms' potentials.", "lab_check_and_known_error": "This kind missed its lab check for levels, sites and ionisation energies, and passed it for the type of doping. The levels were measured by tunnelling in Mo and W dichalcogenides on substrates, while these sheets are free, and are themselves uncertain by 0.1 to 0.35 eV. With spin–orbit shifts added, HSE06's one-electron levels missed 21 measured depths by 0.30 eV on average (14% of the gap, against a mark of 10%), mostly by being shallower, and ordered 87% of clearly different pairs rightly. Its charge transition levels missed 12 by 0.29 eV (15%), the screened hybrid's by 0.27 (14%), and both ordered only 55% rightly. HSE06 had the measured type of doping in 24 of 26 cases, and the site, shape or spin in 10 of 14, some of them measured on thicker crystals, and two hosts' ionisation energies missed by 3% on average. Before doubtful measurements were set aside those were 25 of 29, 10 of 15 and, for three hosts, 6%. No formation energy was checked against a measurement. In r²SCAN+rVV10, and mostly in Mo and W dichalcogenides, a cell about twice as large moved formation energies and levels by 0.02 eV on average (under 1% of the mean energy or gap), though a shallow carrier's can move by 0.2. In that functional VASP repeated 49 formation energies to 0.02 eV on average (0.7% of their mean size), and 99 levels to under 0.01 eV (0.3% of the gap). In 59 cases from across this kind, a search with three times the starts found an HSE06 state that was over 0.1 eV lower (4% of a typical gap) at 10 of 195 charges, by up to 0.85 eV, though at none in a Mo or W dichalcogenide.", "definitions": "A defect counts as named while its guests stay near their sites and no other atom leaves its own by most of a bond. Other defects of the same atoms, such as swaps, weren't searched in full. Charge transition levels are thermodynamic, between the lowest shapes and spins found at each charge, and include the weakly screened energy of charging a sheet in vacuum. Of the band gaps, only the screened hybrid's and G₀W₀'s have that energy too, so a level just beyond another method's edge (a negative depth) can be inside a free sheet's gap. The screened hybrid's depths can be a few tenths of an eV too large, as its gap is mostly wider than G₀W₀'s and lacks spin–orbit coupling. A substrate or a dielectric would narrow the gap, and make donors and acceptors shallower. A carrier spreads over the cell if its mean weight on the outer half of the atoms is over 60% of that on all. A charge that is only such a carrier isn't counted, and a method that doesn't hold a charge has no value for its levels. A defect that is positive at mid-gap acts as a donor, and one that is negative as an acceptor, while a neutral one may still be a deep trap. There two charges are given where a level lies within 0.1 eV, and a neutral defect's spread carrier counts as given up. The screening length is 2π times the in-plane polarisability. One-electron levels are Kohn–Sham eigenvalues above that method's valence band, aligned by the far atoms with no charge correction. They're among the ten bands on either side of the last filled one, less those that spread over the cell. Without spin or spin–orbit coupling each holds two electrons. HSE06's solid reservoirs have r²SCAN+rVV10's cells, which are scaled to its own minimum unless they hold layers, chains or molecules. In a limit that is rich in one of the host's elements, the monolayer sets the other's, and no further compound is considered. A method in which the monolayer is unstable against its elements has no such limits. Heights count from the bent sheet, and nearest atoms are in Å from the defect's middle, with z along the normal. Moments are Hirshfeld's. A small v is a vacancy.", "notes": ["In HSE06 and r²SCAN+rVV10 neutral Nb_ad is metastable, since the same atoms are lower as another defect, which is described at the end. No barrier between them was calculated, and no other neutral value is of that form.", "At the charge -2, HSE06 didn't hold a further electron at the defect, though a run held it with the same atoms as another defect.", "In the screened hybrid the charge -1 is stable over less than 0.15 eV, which is within the method's error."], "host_values": {"lattice_constants_Å": {"HSE06": [3.15], "r²SCAN+rVV10": [3.172], "rev-vdW-DF2": [3.17]}, "bonds_in_HSE06_Å": {"Mo–S": [2.39]}, "band_gap_eV": {"HSE06": 2.22, "screened hybrid": 2.75, "r²SCAN+rVV10": 1.77, "rev-vdW-DF2": 1.73, "r²SCAN+rVV10 with spin–orbit coupling": 1.73, "G₀W₀ from r²SCAN, on HSE06's structure": 2.49}, "valence_band_from_the_vacuum_eV": {"HSE06": -6.38, "screened hybrid": -6.66, "r²SCAN+rVV10": -6.16, "rev-vdW-DF2": -6.16, "r²SCAN+rVV10 with spin–orbit coupling": -6.12}, "static_screening_length_in_r²SCAN+rVV10_Å": 42.2, "formation_energy_eV_per_formula_unit": {"HSE06": -2.92, "r²SCAN+rVV10": -2.78, "rev-vdW-DF2": -2.68}}, "formation_energy_when_neutral_eV": {"caution": "Some of these results are doubtful; see the notes after them.", "from bcc Nb": {"HSE06": 4.04, "r²SCAN+rVV10": 4.09, "rev-vdW-DF2": 4.36}, "notes_on_the_results": {"caution": ["At the charge 0 the same atoms were 1.4 eV lower as another defect, in HSE06, which isn't counted."]}}, "energy_released_as_the_free_neutral_atom_joins_the_sheet_eV": {"HSE06": 2.11, "r²SCAN+rVV10": 2.67, "rev-vdW-DF2": 2.98}, "charge_with_the_Fermi_level_at_mid_gap": {"HSE06": "+1 or 0", "screened hybrid": "+1 or 0", "r²SCAN+rVV10": "+1 or 0", "rev-vdW-DF2": "0"}, "charges_stable_within_the_gap": {"HSE06": [2, 1, 0], "screened hybrid": [2, 1, 0, -1]}, "charge_transition_levels": [{"transition": "(+2/+1)", "from_the_vacuum_eV": {"HSE06": -6.18, "screened hybrid": -6.24, "r²SCAN+rVV10": -6.32, "rev-vdW-DF2": -6.54, "r²SCAN+rVV10 with spin–orbit coupling": -6.32}, "above_the_valence_band_eV": {"HSE06": 0.19, "screened hybrid": 0.42, "r²SCAN+rVV10": -0.16, "rev-vdW-DF2": -0.38, "r²SCAN+rVV10 with spin–orbit coupling": -0.19}, "below_the_conduction_band_eV": {"HSE06": 2.03, "screened hybrid": 2.34, "r²SCAN+rVV10": 1.93, "rev-vdW-DF2": 2.1, "r²SCAN+rVV10 with spin–orbit coupling": 1.92}}, {"transition": "(+1/0)", "caution": "Some of these results are doubtful; see the notes after them.", "from_the_vacuum_eV": {"HSE06": -5.18, "screened hybrid": -5.27, "r²SCAN+rVV10": -5.33, "rev-vdW-DF2": -5.44, "r²SCAN+rVV10 with spin–orbit coupling": -5.33}, "above_the_valence_band_eV": {"HSE06": 1.19, "screened hybrid": 1.39, "r²SCAN+rVV10": 0.83, "rev-vdW-DF2": 0.72, "r²SCAN+rVV10 with spin–orbit coupling": 0.79}, "below_the_conduction_band_eV": {"HSE06": 1.03, "screened hybrid": 1.36, "r²SCAN+rVV10": 0.94, "rev-vdW-DF2": 1.01, "r²SCAN+rVV10 with spin–orbit coupling": 0.94}, "notes_on_the_results": {"caution": ["At the charge 0 the same atoms were 1.4 eV lower as another defect, in HSE06, which isn't counted."]}}, {"transition": "(0/-1)", "caution": "Some of these results are doubtful; see the notes after them.", "from_the_vacuum_eV": {"HSE06": -3.9, "screened hybrid": -3.94, "r²SCAN+rVV10": -4.03, "rev-vdW-DF2": -4.23, "r²SCAN+rVV10 with spin–orbit coupling": -4.03}, "above_the_valence_band_eV": {"HSE06": 2.48, "screened hybrid": 2.72, "r²SCAN+rVV10": 2.13, "rev-vdW-DF2": 1.93, "r²SCAN+rVV10 with spin–orbit coupling": 2.1}, "below_the_conduction_band_eV": {"HSE06": -0.25, "screened hybrid": 0.03, "r²SCAN+rVV10": -0.37, "rev-vdW-DF2": -0.2, "r²SCAN+rVV10 with spin–orbit coupling": -0.37}, "notes_on_the_results": {"caution": ["At the charge 0 the same atoms were 1.4 eV lower as another defect, in HSE06, which isn't counted. At the charge -1 the same atoms were 2.3 eV lower as another defect, in r²SCAN+rVV10's rough search, which isn't counted."]}}], "agreement_of_the_methods": "HSE06, r²SCAN+rVV10 and rev-vdW-DF2 agree on the sign of the formation energy from the elements, and span 0.32 eV, or 7% of the largest. HSE06, screened hybrid, r²SCAN+rVV10 and rev-vdW-DF2 agree on its charge at mid-gap, though a level lies close to there. From the vacuum, the 4 functionals' (+2/+1) levels span 0.36 eV, or 16% of HSE06's gap. From the vacuum, the 4 functionals' (+1/0) levels span 0.26 eV, or 12% of HSE06's gap. From the vacuum, the 4 functionals' (0/-1) levels span 0.33 eV, or 15% of HSE06's gap.", "states": [{"charge": 2, "method": "HSE06", "net_spin_μB": 3, "structure": "One Nb lies 1.67 Å beyond the sheet's outer plane of atoms, in line with a site of Mo along the normal, with 3 S at 2.48 Å and 1 Mo at 3.24 Å.", "largest_moments_μB": ["Nb 2.56", "S 0.07", "S 0.07", "S 0.07", "Mo 0.05"], "Bader_charges_e": ["Nb +1.34"], "one_electron_levels_in_the_gap_eV": {"HSE06": ["1.58 (×2): up, empty, 46% on Nb, 28% on Mo, 25% on S", "1.84: up, empty, 39% on Mo, 32% on Nb, 29% on S", "1.97 (×2): down, empty, 36% on Mo, 34% on Nb, 30% on S", "2.04 (×3): down, empty, 51% on Mo, 31% on S, 17% on Nb"], "r²SCAN+rVV10 with spin–orbit coupling": ["0.11: filled", "0.98 (×2): empty", "1.33: empty", "1.38 (×2): empty", "1.44 (×2): empty", "1.52: empty", "1.72: empty"]}, "charge_correction_eV": 3.61, "nearest_atoms": ["Nb 0.00 0.00 3.24", "S 0.00 1.84 1.58", "S 1.59 -0.92 1.58", "S -1.59 -0.92 1.58", "Mo 0.00 0.00 0.01"]}, {"charge": 1, "method": "HSE06", "net_spin_μB": 4, "structure": "One Nb lies 1.52 Å beyond the sheet's outer plane of atoms, in line with a site of Mo along the normal, with 3 S at 2.42 (×2) and 2.43 Å and 1 Mo at 3.03 Å.", "largest_moments_μB": ["Nb 2.68", "Mo 0.20", "Mo 0.16", "Mo 0.16", "S 0.15", "S 0.15", "Mo 0.11"], "Bader_charges_e": ["Nb +1.17"], "one_electron_levels_in_the_gap_eV": {"HSE06": ["0.01 (×2): up, filled, 50% on Mo, 25% on Nb, 24% on S", "0.77: up, filled, 50% on Nb, 29% on S, 22% on Mo", "1.00: up, filled, 38% on Nb, 35% on Mo, 27% on S", "1.87: up, empty, 36% on Mo, 34% on Nb, 30% on S", "2.12: down, empty, 73% on Mo, 24% on S"], "r²SCAN+rVV10 with spin–orbit coupling": ["0.07: filled", "0.74: filled", "0.84: filled", "1.21: empty", "1.58: empty", "1.63: empty", "1.67: empty", "1.72: empty"]}, "charge_correction_eV": 0.97, "nearest_atoms": ["Nb 0.00 0.00 3.13", "S 1.69 -0.92 1.68", "S -1.70 -0.92 1.68", "S 0.00 1.89 1.60", "Mo 0.00 0.01 0.10"], "next_states_found": [{"higher_by_eV": {"HSE06": 0.27}, "net_spin_μB": 2, "structure": "One Nb lies 1.44 Å beyond the sheet's outer plane of atoms, in line with a site of Mo along the normal, with 3 S at 2.35 and 2.41 (×2) Å and 1 Mo at 3.02 Å. Of the host's atoms, these have drawn apart: Mo–S from 2.39 to 2.85 Å. Its moments are opposed (a broken-symmetry state), so this isn't a true gap between multiplets."}]}, {"charge": 0, "method": "HSE06", "net_spin_μB": 5, "structure": "One Nb lies 1.42 Å beyond the sheet's outer plane of atoms, in line with a site of Mo along the normal, with 3 S at 2.37 Å and 1 Mo at 2.93 Å.", "largest_moments_μB": ["Nb 2.68", "Mo 0.56", "S 0.18", "S 0.18", "S 0.18", "Mo 0.15", "Mo 0.15"], "Bader_charges_e": ["Nb +1.08"], "one_electron_levels_in_the_gap_eV": {"HSE06": ["0.45 (×2): up, filled, 57% on Nb, 23% on S, 20% on Mo", "1.16: up, filled, 38% on Nb, 34% on S, 28% on Mo", "1.22 (×2): up, filled, 39% on Mo, 32% on Nb, 29% on S"], "r²SCAN+rVV10 with spin–orbit coupling": ["0.46: filled", "0.49: filled", "1.07 (×3): filled"]}, "nearest_atoms": ["Nb 0.00 0.00 3.04", "S 0.00 1.95 1.70", "S 1.69 -0.98 1.70", "S -1.69 -0.98 1.70", "Mo 0.00 0.00 0.11"], "next_states_found": [{"higher_by_eV": {"HSE06": 0.26}, "net_spin_μB": 3, "structure": "One Nb lies 1.33 Å beyond the sheet's outer plane of atoms, in line with a site of Mo along the normal, with 3 S at 2.31 and 2.38 (×2) Å and 1 Mo at 2.90 Å. Of the host's atoms, these have drawn apart: Mo–S from 2.39 to 2.94 Å."}]}, {"charge": -1, "method": "HSE06", "net_spin_μB": 4, "structure": "One Nb lies 1.31 Å beyond the sheet's outer plane of atoms, in line with a site of Mo along the normal, with 3 S at 2.29 and 2.36 (×2) Å and 1 Mo at 2.90 Å. Of the host's atoms, these have drawn apart: Mo–S from 2.39 to 2.98 Å.", "largest_moments_μB": ["Nb 2.33", "Mo 0.27", "Mo 0.21", "Mo 0.21", "Mo 0.17", "Mo 0.17", "S 0.14"], "Bader_charges_e": ["Nb +1.06"], "one_electron_levels_in_the_gap_eV": {"HSE06": ["0.81: up, filled, 51% on Nb, 28% on S, 21% on Mo", "1.01: up, filled, 57% on Nb, 22% on S, 21% on Mo", "1.11: up, filled, 35% on Nb, 34% on Mo, 30% on S", "1.50: up, filled, 40% on Mo, 30% on Nb, 30% on S", "1.54: up, filled, 42% on Mo, 30% on S, 28% on Nb", "1.45: down, filled, 54% on Mo, 35% on S, 12% on Nb"], "r²SCAN+rVV10 with spin–orbit coupling": ["0.79: filled", "0.97: filled", "1.07: filled", "1.30: filled", "1.36: filled", "1.40: filled"]}, "charge_correction_eV": 0.66, "nearest_atoms": ["Nb 0.00 0.00 2.93", "S -1.79 -1.04 1.95", "S 0.14 1.98 1.65", "S 1.79 -0.87 1.65", "Mo 0.18 0.11 0.04"], "next_states_found": [{"higher_by_eV": {"HSE06": 0.12}, "net_spin_μB": 2, "structure": "One Nb lies 1.18 Å beyond the sheet's outer plane of atoms, in line with a site of Mo along the normal, with 3 S at 2.29 and 2.34 (×2) Å and 1 Mo at 2.79 Å. Of the host's atoms, these have drawn apart: Mo–S from 2.39 to 3.14 Å. Its moments are opposed (a broken-symmetry state), so this isn't a true gap between multiplets."}]}], "lowest_neutral_shapes_of_the_search": [{"method": "r²SCAN+rVV10, roughly, in the small cell", "above_the_lowest_eV": 0.0, "net_spin_μB": 5, "structure": "One Nb lies 1.42 Å beyond the sheet's outer plane of atoms, in line with a site of Mo along the normal, with 3 S at 2.37 Å and 1 Mo at 2.94 Å."}, {"method": "r²SCAN+rVV10, roughly, in the small cell", "above_the_lowest_eV": 0.24, "net_spin_μB": 3, "structure": "One Nb lies 1.32 Å beyond the sheet's outer plane of atoms, in line with a site of Mo along the normal, with 3 S at 2.30 and 2.37 (×2) Å and 1 Mo at 2.92 Å. Of the host's atoms, these have drawn apart: Mo–S from 2.40 to 3.00 Å."}, {"method": "r²SCAN+rVV10, roughly, in the small cell", "above_the_lowest_eV": 0.29, "net_spin_μB": 1, "structure": "One Nb lies 1.04 Å beyond the sheet's outer plane of atoms, in a hollow, with 3 S at 2.24 Å and 3 Mo at 3.14 Å."}, {"method": "r²SCAN+rVV10, roughly, in the small cell", "above_the_lowest_eV": 0.53, "net_spin_μB": 1, "structure": "One Nb lies 0.51 Å beyond the sheet's outer plane of atoms, in a hollow, with 3 S at 2.29 (×2) and 2.37 Å and 5 Mo at 2.42, 3.47 (×2) and 3.76 (×2) Å. Of the host's atoms, these have drawn apart: Mo–S from 2.40 to 3.47 Å and Mo–S from 2.40 to 3.48 Å."}], "the_same_neutral_atoms_as_another_defect": {"lower_by_eV": {"HSE06": 1.42, "r²SCAN+rVV10": 1.4}, "method": "HSE06", "net_spin_μB": 1, "structure": "One S lies 2.24 Å outwards and 0.57 Å sideways from a site of S, with 1 Nb at 2.16 Å. From it, that site's other neighbours are 3 Mo at 3.95 and 4.46 (×2) Å. One Nb lies 0.53 Å outwards and 0.75 Å sideways from a site of S, with 3 S at 2.16 and 2.52 (×2) Å and 4 Mo at 2.71 (×2), 3.23 and 3.55 Å."}, "run_times": ["r²SCAN+rVV10 single point in our DFT code (48 atoms): 16 s on 4 vCPUs (AMD EPYC).", "r²SCAN+rVV10 rough relaxations of the search, up to eight in turn, in our DFT code, 20 runs (49 atoms): 140 to 4,438 s each on 4 vCPUs (AMD EPYC 9755).", "relaxations with a learned potential, and not DFT (49 atoms): 8 s on one shared H100.", "relaxations with the learned potential PET-MAD, and not DFT (49 atoms): 87 s on 16 vCPUs (Intel Xeon).", "r²SCAN+rVV10 single point in our DFT code, 6 runs (108 to 109 atoms): 25 to 99 s each on 16 vCPUs (AMD EPYC, AMD EPYC 9755, Intel Xeon 6975P-C).", "r²SCAN+rVV10 relaxation in our DFT code, 18 runs (109 atoms): 98 to 505 s each on 16 vCPUs (AMD EPYC 9755, Intel Xeon 6975P-C, Intel Xeon Platinum 8488C).", "HSE06 single point in our DFT code (108 atoms): 13 s on one H200.", "HSE06 relaxation in our DFT code, 13 runs (109 atoms): 15 to 45 s each on one H100.", "r²SCAN+rVV10 search for a lower electronic state in our DFT code, 5 runs (109 atoms): 199 to 356 s each on 16 vCPUs (AMD EPYC 9755, Intel Xeon 6975P-C).", "HSE06 search for a lower electronic state in our DFT code, 5 runs (109 atoms): 30 to 36 s each on one H100.", "screened hybrid single point in our DFT code (108 atoms): 22 s on one H200.", "screened hybrid single point with a search for a lower electronic state in our DFT code, 4 runs (109 atoms): 81 to 85 s each on one H100.", "rev-vdW-DF2 single point in our DFT code (108 atoms): 21 s on 16 vCPUs (AMD EPYC).", "rev-vdW-DF2 relaxation with a search for a lower electronic state in our DFT code, 4 runs (109 atoms): 161 to 250 s each on 16 vCPUs (AMD EPYC 9755, Intel Xeon 6975P-C).", "r²SCAN+rVV10 spin–orbit single point in our DFT code (108 atoms): 10 s on one H200.", "r²SCAN+rVV10 spin–orbit single point with a search for a lower electronic state in our DFT code, 4 runs (109 atoms): 28 to 48 s each on one H100."]}